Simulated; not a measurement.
{"formula": "VMo2Rh9", "space_group": "P4/mmm", "property": "optical response and colour of a metal", "method": {"name": "r²SCAN", "program": "dft", "known_error": "In our tests on 21 metals, its reflectance near 633 nm missed the measured one by 4 percentage points in the median, but by 19 to 28 in copper, TiN and AuAl₂, and in an earlier test by 38 in VN."}, "notes": ["The spectrum is that of independent particles, without local fields or spin–orbit coupling. The free electrons' damping isn't calculated, but taken as 0.1 eV. The transitions between bands are smeared by 0.1 eV, and their lifetimes, which would smooth peaks and dips, are left out.", "A reflectance is a flat surface's at normal incidence, and the colour is that of its mirror reflection in daylight. They and ε are means over polarisations. The film is free-standing and has that mean ε, and the sunlight is AM1.5G. The sphere is far smaller than the wavelength, and a value for a range is a mean over photon energy. The dip is the lowest clear local minimum from 390 to 750 nm, and its place is only rough.", "The lowest plasmon is taken as the first energy at which ε₁ rises through zero with an ε₂ under 2, or under 5 if that zero is sharp. The strongest peak of energy loss can lie far higher. Over 8 eV ε₁ often grazes zero, so the plasmon can be many eV wide, and another zero could have counted. Its energy hasn't been tested against measurement."], "values": {"unscreened_plasma_energy_of_free_electrons_eV": 5.5, "least_unscreened_plasma_energy_over_polarisations_eV": 5.33, "polarisation_of_plasmon_and_onset": "none, as they are those of the mean ε", "lowest_plasmon_eV": 9.62, "interband_onset_eV": null, "reflectance_percent": {"450 nm": 74, "550 nm": 75, "633 nm": 72, "650 nm": 71}, "permittivity_at_633_nm": {"ε1": -5.9, "ε2": 66}, "dip_in_reflectance": {"wavelength_nm": 690, "reflectance_percent": 69}, "interband_ε2": {"0.5 eV": 45, "0.75 eV": 72, "1 eV": 97, "1.25 eV": 79, "1.5 eV": 66, "2 eV": 65, "3 eV": 25, "5 eV": 5.7}, "plasmonic_quality_−ε1/ε2_at_633_nm": 0.09, "colour_CIELAB": {"L*": 89, "a*": -2, "b*": 1, "C*": 2}, "sunlight_absorbed_by_an_opaque_piece_percent": 27, "daylight_through_a_10_nm_film_percent": 5, "width_of_hyperbolic_range_eV": 0.0, "absorption_of_a_small_sphere_in_water_um2_per_um3": {"400 to 700 nm": 5.8, "700 to 1350 nm": 2.0}, "mean_interband_ε2_from_800_to_2500_nm": 76}, "structure": {"cell": {"a": 3.811, "c": 11.438}, "sites": [["V", "1a", 0, 0, 0], ["Mo", "2g", 0, 0, 0.33], ["Rh", "1c", 0.5, 0.5, 0], ["Rh", "2e", 0, 0.5, 0.5], ["Rh", "2h", 0.5, 0.5, 0.3331], ["Rh", "4i", 0, 0.5, 0.1646]], "relaxed_in": "r²SCAN", "starting_structure": "a calculated one from the Alexandria database"}, "ground_state": {"method": "r²SCAN", "program": "dft", "energy_above_hull_meV_per_atom": 41, "magnetic_order": "none"}, "notes_on_the_results": {"notes": ["The free electrons' plasma energy is 5.50 eV (5.6 across c and 5.3 along c). The mean ε₁ first rises through zero at 0.58 eV, but with an ε₂ of 68 that is too damped to count as a plasmon. The lowest zero that is sharp, or has little loss, is the plasmon at 9.62 eV.", "Up to 8 eV, the mean ε₂ of the transitions between bands has a local peak of 97 at 1.0 eV. It is already over 1 at 0.3 eV, the lowest energy that is looked at, so no onset is given. A clear window, in which it stays under 1 just above the plasmon, is looked for only where the plasmon lies under 5 eV.", "The absorption of a small sphere of it in water has no strong, clear peak between 0.5 and 5 eV, but rises to 46 μm² per μm³ by 5 eV. The sphere's plasmon needs ε₁ near −3.5 and a small ε₂.", "From 1.25 eV to 1.36 eV, ε₁ is negative for one polarisation and positive for another, and that is the widest of several such stretches. But to count as hyperbolic it has to be larger in size than ε₂ in both, and no such range is 0.05 eV wide. Within that stretch it comes nearest at 1.30 eV, where ε is −1.8 + 78i across c and 1.8 + 77i along c."]}, "run_times": {"this_property": ["r²SCAN single point with independent-particle optics (12 atoms, 384 k-points, 192-point k-mesh for the optics, 212 bands, k·p interpolation between the k-points): 3.5 min on 4 vCPUs (Intel Xeon)."]}}